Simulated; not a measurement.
{"formula": "Ca4NiZn3", "space_group": "Pmm2", "property": "relaxed structure and formation energy", "method": {"name": "r²SCAN", "program": "dft", "known_error": "On alloys and other crystals with few anions or none in our tests, it missed measured formation enthalpies by 0.05 eV per atom and volumes by 1.5% on average. Its competing phases and elements may have used one too. Put on one zero, their energies agreed within 0.13 meV per atom in nine of ten, but about one magnetic run in fifty ended in another state."}, "notes": ["A learned potential took the relaxation's first steps, and DFT finished it. No distortion of lower symmetry was looked for, except any that an order of spins or orbitals brings, so the crystal may be unstable against one.", "The hull is built from a list of measured and predicted phases of these elements, in the same method. Most of those were relaxed by a learned potential and then loosely by DFT, which in a few left the potential's cell as it was.", "In our tests the cohesive energies of 22 transition metals missed by 0.4 eV per atom on average, and a compound carries its elements' errors in proportion.", "The states at the Fermi level are averaged over about 0.1 eV.", "A label such as Ca1 counts that element's sites, in the structure's order.", "The formation energy is relative to fcc Ca, ferromagnetic fcc Ni and hcp Zn.", "Our list of phases has no other structure of this formula, so none was compared."], "values": {"formation_energy_eV_per_atom": -0.206, "energy_above_hull_meV_per_atom": 17, "cohesive_energy_eV_per_atom": 2.38, "band_gap_eV": 0.0, "states_at_fermi_level_per_eV_per_atom": 0.67, "unenhanced_sommerfeld_coefficient_mJ_per_K2_per_mol_of_atoms": 1.58, "density_g_per_cm3": 3.45, "volume_Å3_per_atom": 25.0, "magnetic_order": "none", "dimensions_of_bonding": 3, "is_polar": true, "nearest_neighbours_Å": {"Ni–Zn": 2.41, "Zn–Zn": 2.55, "Ca–Ni": 2.94, "Ca–Zn": 3.01}, "neighbours": {"Ca1": "6 Zn (4 at 3.18 and 2 at 3.22 Å), 1 Ni at 3.24 Å and 4 Ca at 3.76 Å", "Ca2": "7 Zn (4 at 3.15, 2 at 3.16 and 1 at 3.32 Å) and 6 Ca (4 at 3.87 and 2 at 3.97 Å)", "Ca3": "2 Ni at 2.94 Å, 5 Zn (4 at 3.14 and 1 at 3.36 Å) and 6 Ca (2 at 3.69 and 4 at 3.87 Å)", "Ca4": "3 Zn (2 at 3.01 and 1 at 3.26 Å), 4 Ni at 3.17 Å and 6 Ca (2 at 3.69 and 4 at 3.76 Å)", "Ni": "2 Zn at 2.41 Å (124° apart) and 7 Ca (2 at 2.94, 4 at 3.17 and 1 at 3.24 Å)", "Zn1": "2 Ni at 2.41 Å (124° apart) and 7 Ca (2 at 3.01, 4 at 3.14 and 1 at 3.32 Å)", "Zn2 and Zn3": "2 Zn at 2.55 Å (113° apart) and 7 Ca at 3.15 to 3.36 Å"}, "lowest_mixture_of_other_formulas": [{"formula": "Ca3NiZn2", "space_group": "Pnma", "share_of_atoms": 0.75, "formation_energy_eV_per_atom": -0.213, "structure_is_from": "Alexandria"}, {"formula": "CaZn", "space_group": "Pnma", "share_of_atoms": 0.25, "formation_energy_eV_per_atom": -0.252, "structure_is_by_analogy": true}], "energy_above_that_mixture_meV_per_atom": 17}, "structure": {"cell": {"a": 4.256, "b": 4.258, "c": 11.036}, "sites": [["Ca", "1a", 0, 0, 0], ["Ca", "1b", 0, 0.5, 0.3034], ["Ca", "1c", 0.5, 0, 0.5235], ["Ca", "1d", 0.5, 0.5, 0.7964], ["Ni", "1a", 0, 0, 0.7067], ["Zn", "1b", 0, 0.5, 0.604], ["Zn", "1c", 0.5, 0, 0.2187], ["Zn", "1d", 0.5, 0.5, 0.0915]], "relaxed_in": "r²SCAN", "before_relaxation": {"source": "a calculated one from the Alexandria database", "space_group": "Pmm2", "cell": {"a": 4.157, "b": 4.372, "c": 11.15}, "sites": [["Ca", "1a", 0, 0, 0], ["Ca", "1b", 0, 0.5, 0.3037], ["Ca", "1c", 0.5, 0, 0.5237], ["Ca", "1d", 0.5, 0.5, 0.7973], ["Ni", "1a", 0, 0, 0.7098], ["Zn", "1b", 0, 0.5, 0.602], ["Zn", "1c", 0.5, 0, 0.2198], ["Zn", "1d", 0.5, 0.5, 0.0905]]}}, "notes_on_the_results": {"notes": ["The relaxed crystal is itself among the listed phases, one from Alexandria.", "No lower state came from starting with parallel spins. The first, coarse run had moments, which died in the relaxation."]}, "run_times": {"relaxation_and_ground_state": ["The learned potential PET-OMat, first guess at the structure, which DFT may not use (8 atoms): 8 s on 4 vCPUs (Intel Xeon).", "r²SCAN single point, 5 runs (8 atoms): from 13 s (168 k-points, light settings) to 30 s (50 k-points, spin-polarised) on 4 vCPUs, summing to 1.9 min.", "r²SCAN relaxation, 2 runs (8 atoms, 5 steps): 59 s (432 k-points) and 65 s (196 k-points, spin-polarised) on 4 vCPUs.", "r²SCAN relaxation (8 atoms, 196 k-points, spin-polarised, 5 steps): 32 s on 16 vCPUs (AMD EPYC).", "r²SCAN single point with band energies (8 atoms, 240 k-points, bands at 207 k-points): 42 s on 4 vCPUs (Intel Xeon 6975P-C).", "Together these used 28 vCPU-minutes."]}}